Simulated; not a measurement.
{"formula": "Ag2(SH)Cl", "space_group": "P4mm", "property": "band gap", "method": {"name": "HSE06, without phonons or spin–orbit coupling, but for the values that name the coupling", "program": "dft", "known_error": "In our tests on 80 compounds of Cu or Ag, HSE06 missed the measured gap by 0.35 eV on average, and was usually too narrow."}, "notes": ["HSE06's band edges were sought on its k-mesh, at points where the ground state's bands lie at or near their edges, and where its own levels pointed to a narrower gap. So a place that symmetry doesn't fix is usually taken from those bands, and is only rough.", "Coordinates of k are in the reciprocal axes of the conventional cell."], "caution": "The crystal's structure or ground state is in some doubt; see the notes after the results.", "values": {"band_gap_eV": 2.29, "gap_type": "indirect", "valence_top_at": "M", "conduction_bottom_at": "Γ", "least_direct_gap_eV": 3.88, "least_direct_gap_at": "near k = (0, 0, 0.05)", "band_gap_with_spin_orbit_eV": 2.22}, "structure": {"cell": {"a": 4.885, "c": 3.796}, "sites": [["Ag", "2c", 0.5, 0, 0], ["H", "1a", 0, 0, 0.4865], ["S", "1a", 0, 0, 0.1327], ["Cl", "1b", 0.5, 0.5, 0.6001]], "relaxed_in": "r²SCAN+rVV10", "starting_structure": "a calculated one from the Alexandria database"}, "ground_state": {"method": "r²SCAN+rVV10", "program": "dft", "energy_above_hull_meV_per_atom": 37, "band_gap_eV": 1.51, "magnetic_order": "none"}, "notes_on_the_results": {"notes": ["The gap with spin–orbit coupling is HSE06's, less the 0.07 eV that the coupling takes from the gap in r²SCAN on this structure.", "The remaining notes are on the crystal's structure and ground state.", "The crystal's relaxation moved far from the starting structure."]}, "run_times": {"this_property": ["HSE06 single point with band energies (5 atoms, 108 k-points, bands at 2 k-points): 14 s on 16 vCPUs (Intel Xeon).", "r²SCAN single point, 2 runs (5 atoms): 6 s (96 k-points) and 7 s (432 k-points) on 4 vCPUs (Intel Xeon).", "r²SCAN single point with band energies, 3 runs (5 atoms, 96 k-points): from 6 s (bands at 11 k-points) to 13 s (bands at 88 k-points) on 4 vCPUs (Intel Xeon), summing to 25 s.", "r²SCAN+SOC single point with band energies (5 atoms, 96 k-points, with a search for the band edges over many further k-points): 13 s on 16 vCPUs (Intel Xeon).", "Together these used 9.7 vCPU-minutes.", "Of these, the runs added for a study of the band edges with spin–orbit coupling (methods run: r²SCAN, r²SCAN+SOC) used 6.0 vCPU-minutes.", "A calculation may also rest on runs that weren't added for it."]}}